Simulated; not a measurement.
{"formula": "(NO2)OsF6", "space_group": "Cmmm", "property": "relaxed structure and formation energy", "method": {"name": "r²SCAN+rVV10", "program": "dft", "known_error": "On crystals of molecules or chains in our tests, it missed measured formation enthalpies by 0.07 eV per atom and volumes by 3% on average; but in 131 F-rich crystals, r²SCAN+rVV10, mostly without a U, made every volume smaller than the measured one, by 6% on average. Its competing phases and elements may have used any of our builds. Put on one zero, their energies agreed within 0.13 meV per atom in nine of ten, but about one magnetic run in fifty ended in another state."}, "notes": ["The values with spin–orbit coupling rest on a further run, with no atom moved and the spins started along c. All the others leave it out.", "The hull is built from a list of measured and predicted phases of these elements, in the same method. Most of those were relaxed by a learned potential and then loosely by DFT, which in a few left the potential's cell as it was.", "In our tests the cohesive energies of 22 transition metals missed by 0.4 eV per atom on average, and a compound carries its elements' errors in proportion.", "The cohesive energy is relative to free atoms, and not to free molecules.", "A label such as F1 counts that element's sites, in the structure's order.", "The formation energy is relative to hcp Os, N₂ molecules, O₂ molecules and F₂ molecules.", "Our list of phases has no other structure of this formula, so none was compared.", "Its gap is called direct or indirect in the zone of the magnetic cell, which is twice as large as the crystal's primitive cell and folds its bands.", "Without a U, the gap in r²SCAN+rVV10 of a compound with moments on an open d shell can be several times too narrow.", "With spin–orbit coupling a gap in r²SCAN+rVV10 is usually too narrow, so it needn't be nearer the real one than the gap without.", "The magnetic orders were compared without spin–orbit coupling, which is strong on Os, and can change which is lowest.", "r²SCAN+rVV10 can choose the wrong magnetic order, or give one to a crystal that really has none."], "values": {"formation_energy_eV_per_atom": -1.486, "energy_above_hull_meV_per_atom": 0, "cohesive_energy_eV_per_atom": 3.93, "band_gap_eV": 1.79, "gap_is_direct": true, "least_direct_gap_eV": 1.79, "density_g_per_cm3": 4.61, "volume_Å3_per_atom": 12.62, "magnetic_order": "antiferromagnetic", "kind_of_order_is_decided_in_this_method": true, "net_moment_μB_per_formula_unit": 0.0, "formation_energy_with_spin_orbit_eV_per_atom": -1.487, "band_gap_with_spin_orbit_eV": 1.66, "dimensions_of_bonding": 0, "is_polar": false, "nearest_neighbours_Å": {"N–O": 1.11, "Os–F": 1.88}, "neighbours": {"Os": "6 F (2 at 1.88 and 4 at 1.89 Å) [OsF₆ octahedron]", "N": "2 O at 1.11 Å (180° apart)", "O": "1 N at 1.11 Å", "F1": "1 Os at 1.88 Å", "F2": "1 Os at 1.89 Å"}, "lowest_mixture_of_other_formulas": [{"formula": "OsOF5", "space_group": "Pna2_1", "share_of_atoms": 0.467, "formation_energy_eV_per_atom": -1.779, "structure_is_from": "the Materials Project"}, {"formula": "NO2F", "space_group": "Cc", "share_of_atoms": 0.267, "formation_energy_eV_per_atom": -0.532, "structure_is_by_analogy": true}, {"formula": "OsF6", "space_group": "Pnma", "share_of_atoms": 0.233, "formation_energy_eV_per_atom": -1.909, "structure_is_from": "the Materials Project"}, {"formula": "N2", "space_group": "P4_2/mnm", "share_of_atoms": 0.033, "formation_energy_eV_per_atom": -0.047, "structure_is_from": "the Materials Project"}], "energy_above_that_mixture_meV_per_atom": -67}, "structure": {"cell": {"a": 6.82, "b": 6.712, "c": 5.515}, "sites": [["Os", "2a", 0, 0, 0], ["N", "2c", 0.5, 0, 0.5], ["O", "4j", 0, 0.3339, 0.5], ["F", "4i", 0, 0.2803, 0], ["F", "8o", 0.192, 0, 0.247]], "relaxed_in": "r²SCAN+rVV10", "before_relaxation": {"source": "a calculated one, made by putting other elements into a structure from the Materials Project or the Crystallography Open Database and relaxing it with the learned potential PET-OMat", "space_group": "Cmmm", "cell": {"a": 7.046, "b": 7.755, "c": 5.631}, "sites": [["Os", "2a", 0, 0, 0], ["N", "2c", 0.5, 0, 0.5], ["O", "4j", 0, 0.3534, 0.5], ["F", "4i", 0, 0.2469, 0], ["F", "8o", 0.1908, 0, 0.2428]]}}, "notes_on_the_results": {"notes": ["DFT reaches this structure both by itself and after a learned potential has taken the relaxation's first steps. No distortion of lower symmetry was looked for, except any that an order of spins or orbitals brings, so the crystal may be unstable against one.", "The strongest bonds, judged by their lengths, form separate OsF₆ and NO₂ groups, and the shortest contact between those is N–F at 2.52 Å.", "The relaxed crystal is itself among the listed phases, one from our own calculations."]}, "run_times": {"relaxation_and_ground_state": ["r²SCAN+rVV10 single point, 14 runs: from 4 s (10 atoms, 54 k-points, spin-polarised, light settings) to 19 s (10 atoms, 144 k-points, spin-polarised, light settings) on 4 vCPUs, summing to 2.2 min.", "r²SCAN+rVV10 single point, 4 runs (spin-polarised, light settings): from 6 s (20 atoms, 64 k-points) to 13 s (20 atoms, 4×4×4 k-mesh) on 16 vCPUs, summing to 32 s.", "r²SCAN+rVV10 relaxation, 3 runs (10 atoms, spin-polarised): from 5 s (48 k-points, 2 steps) to 14 s (36 k-points, 8 steps) on 4 vCPUs, summing to 30 s.", "r²SCAN+rVV10 relaxation, 4 runs (spin-polarised): from 8 s (10 atoms, 288 k-points, 2 steps) to 18 s (20 atoms, 32 k-points, 10 steps) on 16 vCPUs (AMD EPYC), summing to 50 s.", "r²SCAN+rVV10 single point with band energies (20 atoms, 144 k-points, bands at 64 k-points, spin-polarised): 3 s on one H100 GPU.", "r²SCAN+rVV10 single point with band energies (20 atoms, 144 k-points, bands at 40 k-points, spin-polarised): 14 s on 16 vCPUs (AMD EPYC).", "r²SCAN+rVV10 single point with band energies (20 atoms, 3×3×3 k-mesh, bands at 9 k-points, spin-polarised): 6 s on 4 vCPUs (AMD EPYC 9R45).", "r²SCAN+rVV10+SOC single point with band energies (20 atoms, 3×3×3 k-mesh, bands at 9 k-points): 91 s on 4 vCPUs (AMD EPYC 9R45).", "r²SCAN+rVV10+SOC single point with band energies (20 atoms, 3×3×3 k-mesh, with a search for the band edges over many further k-points): 2.8 min on 16 vCPUs (AMD EPYC).", "Together these used 88 vCPU-minutes and 3 s of an H100."]}}